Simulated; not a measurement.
{"formula": "MoGa", "space_group": "P4/nmm", "property": "plasma frequency and Fermi velocity", "method": {"name": "r²SCAN", "program": "The DFT code and BoltzTraP2 26.3.1", "known_error": "In our tests on 28 metals, its plasma frequencies missed the measured ones by 13% in the median and were mostly too high, most of all in the magnets Fe and FeSn, at 1.7 and 2.6 times the measured."}, "notes": ["BoltzTraP2 interpolated the bands from 292 irreducible k-points. The sums over the Fermi surface are at 300 K, without spin–orbit coupling. The plasma frequency is Drude's, unscreened. All electrons are taken to have one mean free path λ, which isn't calculated. Correlations that make electrons heavier are left out."], "structure": {"origin_choice": 2, "cell": {"a": 3.278, "c": 5.673}, "sites": [["Mo", "2c", 0.25, 0.25, 0.117], ["Ga", "2c", 0.25, 0.25, 0.6209]], "relaxed_in": "r²SCAN", "starting_structure": "a calculated one from the Alexandria database"}, "values": {"plasma_frequency_eV": 4.73, "rms_fermi_velocity_1e5_m_per_s": 5.04, "resistivity_times_mean_free_path_1e-16_ohm_m2": 12.1, "lowest_plasma_frequency_eV": 3.34, "highest_plasma_frequency_eV": 5.29, "resistivity_times_mean_free_path_along_best_axis_1e-16_ohm_m2": 9.6, "resistivity_times_mean_free_path_along_worst_axis_1e-16_ohm_m2": 25.7}, "ground_state": {"method": "r²SCAN", "program": "dft", "energy_above_hull_meV_per_atom": 104, "magnetic_order": "none"}, "notes_on_the_results": {"notes": ["The plasma frequency is 5.29 eV in the ab plane and 3.34 along c, with a root mean square of 4.73. On their own k-mesh, these sums have 0.51 states per eV and atom at the Fermi level.", "The resistivity times λ is 9.60 × 10⁻¹⁶ Ω m² in the ab plane and 25.7 along c, with a harmonic mean of 12.1."]}, "run_times": {"this_property": ["r²SCAN single point with band energies, 3 runs (4 atoms, 720 k-points): from 6 s (bands at 126 k-points) to 12 s (bands at 320 k-points) on 4 vCPUs (AMD EPYC), summing to 25 s.", "BoltzTraP2, band interpolation and Boltzmann transport, 2 runs (4 atoms, 4 bands): 7 s (292 irreducible k-points) and 8 s (126 irreducible k-points) on 4 vCPUs (AMD EPYC).", "Together these used 2.7 vCPU-minutes."]}}